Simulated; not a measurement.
{"formula": "Tl2PuBr6", "space_group": "P2_1/c", "property": "magnetic ordering temperature, exchange couplings and magnons", "method": {"name": "r²SCAN+U (U = 1 eV on Pu) fit to collinear orders' energies, with a classical Monte Carlo", "program": "The DFT code and UppASD 6.0.2", "known_error": "Our tests had too few crystals with such spins to give its error."}, "notes": ["The couplings are from the energies of collinear orders, with the relaxed crystal held. 13 runs were made, in cells of up to 36 atoms. The k-meshes have 8 to 18 points.", "The Curie–Weiss temperature is much rougher than an ordering temperature, and can have the wrong sign where couplings compete.", "With the same couplings, quantum spins S would have mean-field and Curie–Weiss temperatures (S + 1)/S times as large as these classical ones.", "With a U the couplings and magnons may still be too strong. Classical spins order too low, which can hide that in the temperature.", "The remaining notes are on the crystal's structure and ground state.", "r²SCAN+U can choose the wrong magnetic order, or give one to a crystal that really has none."], "caution": "Some of these results are doubtful; see the notes after them.", "structure": {"cell": {"a": 7.383, "b": 8.435, "c": 12.626, "beta": 123.66}, "sites": [["Tl", "4e", 0.2768, 0.0901, 0.7475], ["Pu", "2a", 0, 0, 0], ["Br", "4e", 0.16, 0.0293, 0.2553], ["Br", "4e", 0.2165, 0.7149, 0.0432], ["Br", "4e", 0.355, 0.1752, 0.0463]], "relaxed_in": "r²SCAN+U (U = 1 eV on Pu)", "starting_structure": "a calculated one from the Alexandria database"}, "values": {"curie_temperature_K": null}, "ground_state": {"method": "r²SCAN+U", "program": "dft", "energy_above_hull_meV_per_atom": 7, "magnetic_order": "ferromagnetic"}, "notes_on_the_results": {"notes": ["Because of the f moments of Pu, none of the figures below is given as a value.", "They are fitted to E = −Σ J e·e over pairs of unit vectors, so a positive J favours parallel spins. There are 4 couplings, out to 8.4 Å, which take in those of longer bonds. The fit misses the energies by 0.00 meV per spin, where those energies span 1.1 meV per spin. The spins are Pu 4.0 μB, by the orders' net moments. Spin–orbit coupling is left out, and the functional describes the f moments of Pu badly, so what follows may be far from the truth.", "The chief couplings in meV, each with the first atom's number of such neighbours: Pu–Pu +0.06 (2 at 7.38 Å), +0.15 (4 at 7.59 Å), +0.12 (4 at 7.78 Å), +0.02 (2 at 8.43 Å).", "All of one atom's couplings add up to: Pu +1.26 meV.", "In the model this order is stable against every small turn, so no spiral, canting or other order lies lower.", "In a classical Monte Carlo (UppASD) it orders at 3.8 K, against 4.9 K in mean field. The Curie–Weiss temperature is +4.9 K for these classical spins.", "Magnons, by UppASD's linear spin-wave theory without anisotropy: their band is 1.1 meV wide, and the stiffness D of ħω = Dq² is 6.1 meV Å², the geometric mean of three principal values that run from 5.4 to 7.6. That is an exchange stiffness A of 0.03 pJ/m.", "The remaining notes are on the crystal's structure and ground state.", "The ground state's moments on plutonium are the spins alone, without the orbital moments that spin–orbit coupling brings. The real moments on plutonium, and their order, may be quite different, or they may vanish.", "The spins lie 7.4 Å or more apart and hardly couple, so they would be paramagnetic at all but the lowest temperatures."]}, "run_times": {"this_property": ["r²SCAN+U single point, 12 runs (spin-polarised): from 39 s (18 atoms, 18 k-points) to 3.8 min (36 atoms, 12 k-points) on 16 vCPUs (Intel Xeon), summing to 18 min.", "r²SCAN+U single point (18 atoms, 18 k-points, spin-polarised): 2.0 min on 4 vCPUs (Intel Xeon).", "UppASD, classical Heisenberg Monte Carlo temperature scan with the model's ground state and spin waves (2 spins and 12 couplings per cell, supercells of some thousands of spins): 17 s on 16 vCPUs (Intel Xeon).", "Together these used 5.0 vCPU-hours."]}}